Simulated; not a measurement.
{"formula": "FeCoZn2", "space_group": "P4mm", "property": "magnetic ground state among collinear orders", "method": {"name": "r²SCAN", "program": "dft", "known_error": "On metals of V to Ni other than oxides and halides in our tests, it told rightly whether a magnet has a net moment or is an antiferromagnet in 82 of 96, made strong magnets' net moments 14% too large on average, and gave moments to 13 of 22 that have no magnetic order. Its competing phases and elements may have used any of our builds. Put on one zero, their energies agreed within 0.13 meV per atom in nine of ten, but about one magnetic run in fifty ended in another state."}, "notes": ["The moments are spins alone, and a site's is that within a sphere whose radius is about 0.4 of its atom's shortest bond.", "A label such as Zn1 counts that element's sites, in the structure's order.", "r²SCAN puts the magnetic metals Cr, Fe and Co too low in energy beside many of their compounds, so one that has been made can seem unstable, most of all where that element is among its competing phases.", "Plain r²SCAN's moments in the antiferromagnetic metals that we tested were about right where the measured ones are large, but 1 to 2 μB too high where those are about 2 μB or less. Plain r²SCAN also gives moments, small or large, to many metals that have no magnetic order."], "caution": "Some of these results are doubtful; see the notes after them.", "values": {"magnetic_order": "antiferromagnetic", "kind_of_order_is_decided_in_this_method": true, "net_moment_μB_per_formula_unit": 0.0, "site_moments_μB": {"Fe": [2.91, -2.91], "Co": [1.84, -1.84], "Zn1": [0.03, -0.03], "Zn2": [0.04, -0.04]}, "list_of_orders": [{"order": "the ground state's order (spins opposed in none of the Co–Fe pairs at 2.41 Å, none of the Fe–Fe pairs at 2.94 Å and all of the Co–Fe pairs at 5.04 Å)", "energy_meV_per_magnetic_atom": -45}, {"order": "parallel spins", "energy_meV_per_magnetic_atom": 0}, {"order": "spins opposed in half of the Co–Fe pairs at 2.41 Å, half of the Fe–Fe pairs at 2.94 Å and half of the Co–Fe pairs at 5.04 Å", "energy_meV_per_magnetic_atom": 227}]}, "structure": {"cell": {"a": 2.937, "c": 5.808}, "sites": [["Fe", "1a", 0, 0, 0], ["Co", "1b", 0.5, 0.5, 0.21], ["Zn", "1a", 0, 0, 0.4626], ["Zn", "1b", 0.5, 0.5, 0.7395]], "relaxed_in": "r²SCAN", "starting_structure": "a calculated one from the Alexandria database"}, "ground_state": {"method": "r²SCAN", "program": "dft", "energy_above_hull_meV_per_atom": 81}, "notes_on_the_results": {"notes": ["By their coarse meshes of k-points, the list's energies can be several meV off.", "Spins are parallel out to 4.80 Å, and opposed in all of the Co–Fe pairs at 5.04 Å and in all of the Co–Co pairs at 5.81 Å. The spins form (001) layers 1.2 to 4.6 Å apart, two up and two down.", "This is the lowest state found from 22 collinear starts. The list's distances and energies, per Fe or Co atom, are from rougher runs with fewer k-points, on one structure close to the final one. With the two compared states relaxed and with the full k-points, this state lies 35 meV per Fe or Co atom below parallel spins. The list leaves out further states, from +288 up."]}}